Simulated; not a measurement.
{"material": "amorphous Sc₀.₈Y₀.₂O₁.₅ on GaN", "family": "amorphous insulators on GaN and silicon carbide", "design": {"channel": "GaN", "host": "Sc", "guest": "Y", "share": 0.2, "nitrogen": 0}, "what": "one cell of amorphous Sc₀.₈Y₀.₂O₁.₅", "formula": "Sc32Y8O60", "method": "Quenched from the melt with the learned potential PET-MAD, which also gave the vibrations, and relaxed with its cell in r²SCAN (our DFT code). The gap with vibrations is from one snapshot, so its difference from the gap at rest is noisy. A gap is at Γ. It passes over one filled level for every 20 anions, and up to as many empty ones that are spread over fewer than ten atoms. Our DFT code is version 0.2.0, and VASP is version 6.6.1, in our patched build r10. PET-MAD gives forces in two ways, as the gradient of its energy and by a quicker direct prediction, which needn't agree with it. This cell was quenched with the gradient, and the glasses in the method's own check against measurements with the direct forces. The optical permittivity is from r²SCAN in VASP.", "check_against_measurements": {"summary": "Barriers for holes were compared with 18 photoemission values from three groups, mostly of simple oxides on GaN. A change of insulator within one group's values was 0.63 eV off, against 1.03 eV for predicting no change, but among the metal oxides alone it was hardly better than predicting no change. Barriers for electrons failed the same check (1.6 eV off, no better than no change), and oxynitrides, the interface's own dipole and the other properties are unchecked.", "properties": {"barrier for holes": {"bar": "missed, with an error in a change of 0.63 eV, where 0.5 was allowed and predicting no change gives 1.03", "least_change_taken_as_resolved": "0.65 eV"}}, "failed": {"barrier for electrons": "an error in a change of 1.63 eV, against a bar of 0.50 and 1.60 for predicting no change"}}, "known_limit": "Against 12 measured cases on GaN and SiC, ten of this method's conduction edges were within about 0.8 eV, as often high as low. MgO's was about 3 eV too low, and that of an oxide of Al and Ti 1.5 eV too high. So a change in the barrier for electrons between insulators was no better than predicting none.", "caveats": ["By our own rule, a cell is partly crystallised if its cations' strongest Bragg peak is over half a perfect crystal's. Glassy ones have 0.15 to 0.4 of it, and some lie between.", "The hybrid's gaps of these glasses can miss those of real films by about 2 eV either way. Silica's is 9.9 eV against a measured 8.9 (Afanas'ev and Stesmans, 2000), and MgO's barriers on GaN are 2.3 eV for holes and 0.1 for electrons, against a measured 1.2 and 2.8 (Supardan and colleagues, 2019)."], "quench_ps": 14.1, "partly_crystallised": false, "density_g_cm3": 3.97, "optical_permittivity_zz": 4.034, "gap_ev": {"r2scan": 4.331, "hse06": 5.519, "dielectric_dependent_pbe0": 6.257, "dielectric_dependent_pbe0_with_vibrations": 6.083}, "cations": {"Sc": {"anions_around": 5.75, "median_bond_angstrom": 2.096}, "Y": {"anions_around": 6.375, "median_bond_angstrom": 2.283}}, "largest_force_left_ev_angstrom": 0.036, "structure_from_learned_potential": {"lattice_angstrom": [[10.925, 0.0, 0.0], [0.0, 10.925, 0.0], [0.0, 0.0, 10.925]], "sites_fractional": [["Y", 0.0908, 0.5575, 0.8421], ["Y", 0.7482, 0.5569, 0.9964], ["O", 0.0635, 0.6868, 0.9972], ["Sc", 0.1566, 0.0555, 0.9603], ["Sc", 0.0179, 0.2088, 0.4796], ["O", 0.1766, 0.4291, 0.156], ["Sc", 0.4682, 0.2236, 0.7238], ["Sc", 0.8069, 0.2329, 0.1933], ["O", 0.8145, 0.1704, 0.7575], ["O", 0.1276, 0.1302, 0.6146], ["Sc", 0.823, 0.9218, 0.5032], ["O", 0.8458, 0.8383, 0.1368], ["Y", 0.2067, 0.7828, 0.1103], ["Sc", 0.3994, 0.6965, 0.8119], ["O", 0.8764, 0.5795, 0.4225], ["O", 0.2175, 0.8829, 0.553], ["O", 0.0761, 0.6573, 0.239], ["Y", 0.2229, 0.5368, 0.3229], ["O", 0.4066, 0.8811, 0.7706], ["O", 0.9917, 0.8928, 0.3592], ["Sc", 0.1112, 0.7476, 0.6191], ["Sc", 0.2602, 0.9973, 0.6927], ["Y", 0.5331, 0.9381, 0.6139], ["O", 0.9707, 0.1528, 0.2875], ["O", 0.6122, 0.9475, 0.9935], ["O", 0.3402, 0.6667, 0.2278], ["O", 0.5569, 0.5996, 0.9193], ["O", 0.397, 0.0938, 0.5818], ["Sc", 0.7551, 0.2214, 0.5865], ["O", 0.8654, 0.943, 0.8523], ["Sc", 0.294, 0.5086, 0.6093], ["O", 0.6846, 0.3841, 0.148], ["Sc", 0.8271, 0.7273, 0.7201], ["O", 0.4704, 0.342, 0.8687], ["Sc", 0.6628, 0.8887, 0.1579], ["Sc", 0.312, 0.3364, 0.0275], ["Sc", 0.7243, 0.0501, 0.8845], ["Y", 0.6497, 0.665, 0.4976], ["O", 0.9785, 0.6253, 0.6809], ["Sc", 0.4485, 0.0101, 0.9252], ["O", 0.2099, 0.1393, 0.3588], ["O", 0.5644, 0.736, 0.1744], ["Sc", 0.8714, 0.2906, 0.8906], ["Sc", 0.7881, 0.4633, 0.3069], ["Sc", 0.44, 0.8029, 0.3083], ["Sc", 0.5211, 0.3876, 0.299], ["O", 0.0554, 0.9481, 0.0777], ["O", 0.3324, 0.3252, 0.6365], ["O", 0.4461, 0.427, 0.1262], ["O", 0.5203, 0.9682, 0.2634], ["O", 0.756, 0.8021, 0.378], ["O", 0.7101, 0.273, 0.3532], ["O", 0.3298, 0.6882, 0.9796], ["O", 0.3066, 0.9575, 0.0339], ["O", 0.4901, 0.7873, 0.4788], ["O", 0.0321, 0.1787, 0.8719], ["O", 0.9512, 0.8588, 0.6257], ["Sc", 0.161, 0.9617, 0.4054], ["Sc", 0.9036, 0.7192, 0.2967], ["O", 0.3703, 0.4273, 0.4156], ["O", 0.7055, 0.8337, 0.6244], ["Sc", 0.6161, 0.1075, 0.3481], ["O", 0.3068, 0.1249, 0.8327], ["O", 0.1187, 0.4352, 0.6714], ["O", 0.1218, 0.9476, 0.8063], ["O", 0.9429, 0.4563, 0.9528], ["Y", 0.3519, 0.0786, 0.1997], ["Y", 0.1763, 0.273, 0.7606], ["O", 0.8988, 0.3337, 0.5458], ["O", 0.9365, 0.3676, 0.2034], ["O", 0.4517, 0.5726, 0.6781], ["O", 0.8986, 0.0868, 0.5464], ["O", 0.5687, 0.0752, 0.7856], ["O", 0.7129, 0.3941, 0.8842], ["O", 0.8303, 0.7015, 0.8968], ["O", 0.2738, 0.8999, 0.2814], ["O", 0.1615, 0.6086, 0.5014], ["O", 0.6059, 0.3156, 0.6445], ["Sc", 0.4589, 0.6151, 0.0825], ["Sc", 0.0132, 0.5236, 0.1177], ["O", 0.4583, 0.21, 0.3327], ["O", 0.842, 0.5889, 0.1753], ["O", 0.7531, 0.0515, 0.2294], ["O", 0.6238, 0.5202, 0.363], ["Sc", 0.5927, 0.4735, 0.7559], ["O", 0.6658, 0.0572, 0.5113], ["Sc", 0.9334, 0.9863, 0.215], ["Sc", 0.5879, 0.3046, 0.0064], ["Sc", 0.3289, 0.2418, 0.4691], ["Sc", 0.9993, 0.492, 0.5411], ["O", 0.2148, 0.4103, 0.9013], ["O", 0.111, 0.3632, 0.4078], ["O", 0.7145, 0.5866, 0.6717], ["O", 0.2316, 0.6614, 0.7338], ["Sc", 0.1039, 0.2757, 0.2352], ["O", 0.2076, 0.1914, 0.0974], ["O", 0.4665, 0.1684, 0.0499], ["Sc", 0.9705, 0.0362, 0.7253], ["Sc", 0.9384, 0.8254, 0.9762], ["O", 0.7692, 0.1881, 0.0095]]}, "structure_after_r2scan": {"lattice_angstrom": [[10.938, 0.113, 0.15], [0.113, 10.906, -0.147], [0.15, -0.147, 10.91]], "sites_fractional": [["Y", 0.0797, 0.558, 0.8367], ["Y", 0.7499, 0.5572, 0.9983], ["O", 0.067, 0.684, 0.9997], ["Sc", 0.1581, 0.0547, 0.9606], ["Sc", 0.0206, 0.2115, 0.4804], ["O", 0.1775, 0.4256, 0.1566], ["Sc", 0.4678, 0.2277, 0.7275], ["Sc", 0.8041, 0.2308, 0.1913], ["O", 0.817, 0.1654, 0.7579], ["O", 0.1298, 0.1287, 0.6149], ["Sc", 0.8268, 0.9247, 0.5029], ["O", 0.8478, 0.8355, 0.1367], ["Y", 0.2066, 0.7829, 0.1144], ["Sc", 0.3919, 0.699, 0.8099], ["O", 0.8702, 0.5812, 0.423], ["O", 0.22, 0.8818, 0.5495], ["O", 0.0771, 0.6537, 0.2389], ["Y", 0.2244, 0.5354, 0.3213], ["O", 0.4068, 0.8825, 0.7671], ["O", 0.9936, 0.892, 0.3574], ["Sc", 0.1137, 0.7493, 0.6192], ["Sc", 0.2632, 0.9966, 0.6901], ["Y", 0.537, 0.9407, 0.6128], ["O", 0.9681, 0.1525, 0.2888], ["O", 0.6131, 0.9445, 0.9898], ["O", 0.3411, 0.6674, 0.2303], ["O", 0.561, 0.5969, 0.9205], ["O", 0.4001, 0.0946, 0.5807], ["Sc", 0.7576, 0.2202, 0.5896], ["O", 0.8656, 0.9351, 0.849], ["Sc", 0.2959, 0.5054, 0.6069], ["O", 0.6827, 0.3867, 0.1491], ["Sc", 0.8274, 0.7363, 0.7245], ["O", 0.4641, 0.3439, 0.8754], ["Sc", 0.6629, 0.8875, 0.1535], ["Sc", 0.3098, 0.3364, 0.0243], ["Sc", 0.7236, 0.0474, 0.882], ["Y", 0.6591, 0.6677, 0.4984], ["O", 0.9775, 0.6307, 0.6776], ["Sc", 0.4492, 0.0112, 0.9237], ["O", 0.2066, 0.1434, 0.3633], ["O", 0.5676, 0.7335, 0.1706], ["Sc", 0.869, 0.2869, 0.8929], ["Sc", 0.7867, 0.4643, 0.3043], ["Sc", 0.4422, 0.8027, 0.3097], ["Sc", 0.5229, 0.3874, 0.3], ["O", 0.0554, 0.9473, 0.0763], ["O", 0.3317, 0.324, 0.6411], ["O", 0.4444, 0.425, 0.128], ["O", 0.5209, 0.9673, 0.2641], ["O", 0.7576, 0.8072, 0.3778], ["O", 0.704, 0.275, 0.3493], ["O", 0.3323, 0.6897, 0.9821], ["O", 0.3075, 0.9568, 0.0325], ["O", 0.4967, 0.7894, 0.4782], ["O", 0.0306, 0.1747, 0.8737], ["O", 0.9544, 0.8619, 0.6226], ["Sc", 0.1582, 0.9645, 0.4086], ["Sc", 0.9047, 0.7179, 0.2958], ["O", 0.3658, 0.4269, 0.4228], ["O", 0.7097, 0.8398, 0.6258], ["Sc", 0.6156, 0.1068, 0.3496], ["O", 0.3046, 0.1264, 0.8347], ["O", 0.1138, 0.4313, 0.6682], ["O", 0.1248, 0.9447, 0.8028], ["O", 0.9396, 0.4542, 0.9503], ["Y", 0.3522, 0.0789, 0.1992], ["Y", 0.1725, 0.2738, 0.7632], ["O", 0.8959, 0.3357, 0.5483], ["O", 0.9347, 0.3631, 0.1949], ["O", 0.4496, 0.5689, 0.6816], ["O", 0.9053, 0.088, 0.5438], ["O", 0.5687, 0.0769, 0.7854], ["O", 0.7107, 0.3915, 0.8852], ["O", 0.8397, 0.6955, 0.8985], ["O", 0.275, 0.9036, 0.2817], ["O", 0.1618, 0.6068, 0.5018], ["O", 0.607, 0.3159, 0.6494], ["Sc", 0.4592, 0.6132, 0.0816], ["Sc", 0.0175, 0.5199, 0.113], ["O", 0.4579, 0.2101, 0.3321], ["O", 0.8442, 0.587, 0.1756], ["O", 0.7522, 0.0511, 0.2263], ["O", 0.6209, 0.5223, 0.3654], ["Sc", 0.5956, 0.4796, 0.7589], ["O", 0.6713, 0.0599, 0.5111], ["Sc", 0.933, 0.9846, 0.217], ["Sc", 0.5843, 0.3075, 0.0082], ["Sc", 0.3308, 0.2378, 0.4724], ["Sc", 0.9975, 0.4931, 0.538], ["O", 0.2057, 0.4126, 0.9044], ["O", 0.0999, 0.3702, 0.4033], ["O", 0.7141, 0.5948, 0.6766], ["O", 0.2278, 0.6613, 0.7353], ["Sc", 0.0989, 0.2756, 0.2338], ["O", 0.2076, 0.1897, 0.0963], ["O", 0.4663, 0.167, 0.0482], ["Sc", 0.9736, 0.0347, 0.7242], ["Sc", 0.9423, 0.8236, 0.9764], ["O", 0.7644, 0.186, 0.0085]]}, "run_times": ["r²SCAN and HSE06 on the channel's crystal in our DFT code (4 atoms): 11 s on 16 vCPUs (Intel Xeon).", "melt and quench of the insulator on the channel with PET-MAD, 10 runs (287 atoms): 608 to 1,584 s each on 16 vCPUs (AMD EPYC, Intel Xeon).", "r²SCAN relaxation of the stack in our DFT code, 10 runs (377 atoms): 322 to 886 s each on 16 vCPUs (AMD EPYC, Intel Xeon).", "melt, quench and vibrations of the glass with PET-MAD, on its energy's gradient, 6 runs (100 atoms): 3,482 to 4,461 s each on 4 vCPUs (AMD EPYC).", "r²SCAN relaxation of the glass in our DFT code, 6 runs (100 atoms): 92 to 617 s each on 16 vCPUs (AMD EPYC, Intel Xeon).", "levels of the glass in our DFT code, once with HSE06 and twice with dielectric-dependent PBE0, 6 runs (100 atoms): 216 to 330 s each on 16 vCPUs (AMD EPYC, Intel Xeon)."]}